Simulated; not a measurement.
{"formula": "NaCu2RuCl8", "space_group": "P-1", "property": "magnetic ground state among collinear orders", "method": {"name": "r²SCAN+U+rVV10 (U = 3 eV on Cu)", "program": "dft", "known_error": "It can choose the wrong order, or give one to a crystal that really has none, and on three antiferromagnets of divalent Cu in our tests, r²SCAN with a U made the strongest coupling 1.3 to 1.9 times the measured one. Its competing phases and elements may have used any of our builds. Put on one zero, their energies agreed within 0.13 meV per atom in nine of ten, but about one magnetic run in fifty ended in another state."}, "notes": ["The moments are spins alone, and a site's is that within a sphere whose radius is about 0.4 of its atom's shortest bond. That holds only a third to three quarters of a 4d or 5d ion's spin.", "A label such as Cl2 counts that element's sites, in the structure's order.", "Where Cu is beyond divalent, the gap and the moments can be false: r²SCAN with a U gave both to LaCuO₃, whose films are paramagnetic metals (Wang et al., arXiv:2504.07369, 2025)."], "caution": "Some of these results are doubtful; see the notes after them.", "values": {"magnetic_order": "antiferromagnetic", "kind_of_order_is_decided_in_this_method": true, "net_moment_μB_per_formula_unit": 0.0, "site_moments_μB": {"Cu": [0.31, -0.31], "Ru": [1.29, -1.29], "Cl2": [0.11, -0.11], "Cl3": [0.06, -0.06], "Cl4": [0.09, -0.09]}, "list_of_orders": [{"order": "the ground state's order (spins opposed in none of the Ru–Ru pairs at 5.95 Å, all at 6.26 Å and all at 7.81 Å)", "energy_meV_per_magnetic_atom": -3.2}, {"order": "parallel spins", "energy_meV_per_magnetic_atom": 0}, {"order": "spins opposed in all of the Ru–Ru pairs at 5.95 Å, none at 6.26 Å and all at 7.81 Å", "energy_meV_per_magnetic_atom": 7.6}, {"order": "spins opposed in all of the Ru–Ru pairs at 5.95 Å, all at 6.26 Å and none at 7.81 Å", "energy_meV_per_magnetic_atom": 8.0}]}, "structure": {"cell": {"a": 5.952, "b": 6.264, "c": 7.81, "alpha": 70.08, "beta": 88.99, "gamma": 76.58}, "sites": [["Na", "1a", 0, 0, 0], ["Cu", "2i", 0.4694, 0.335, 0.1867], ["Ru", "1b", 0, 0, 0.5], ["Cl", "2i", 0.086, 0.261, 0.2196], ["Cl", "2i", 0.115, 0.2146, 0.6524], ["Cl", "2i", 0.3773, 0.7675, 0.5284], ["Cl", "2i", 0.4504, 0.7288, 0.0755]], "relaxed_in": "r²SCAN+U+rVV10 (U = 3 eV on Cu)", "starting_structure": "a calculated one from the Alexandria database"}, "ground_state": {"method": "r²SCAN+U+rVV10", "program": "dft", "energy_above_hull_meV_per_atom": 43}, "notes_on_the_results": {"notes": ["By their coarse meshes of k-points, the list's energies can be several meV off.", "Spins are parallel out to 5.95 Å, and opposed in all of the Ru–Ru pairs at 6.26 Å and in all at 7.57 Å. The spins form alternating (011) layers, 5.5 Å apart.", "This is the lowest state found from 25 collinear starts. The list's distances and energies, per Ru, are from rougher runs with fewer k-points, on the structure relaxed from parallel spins. With the full k-points, and relaxed only where that promised a gain, this state lies 3.2 meV per Ru below parallel spins. Relaxing this order promised next to no gain, so its structure is the one to which the parallel start relaxed. The list leaves out further states, from +28 up.", "The electrons with a U may settle in several states, and this is the lowest that a search found in this cell.", "The crystal has moments on Ru, which has no U, and in our tests on such compounds so narrow a gap in r²SCAN+U+rVV10 was typically a seventh of HSE06's.", "The ground state leaves out spin–orbit coupling, which is strong on Ru, and can change or remove the moments, and with them the order and any gap."]}}